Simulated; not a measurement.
{"formula": "Ge4Se3S", "space_group": "Pmn2_1", "property": "point defect", "of": {"defect": "Se vacancy", "site": ["Se", "4b", 0.2499, 0.2704, 0.9542]}, "method": {"name": "HSE06 supercell at one k-point, with the atoms held where r²SCAN left them after a search in PBEsol, and corrected for its size", "program": "VASP 6.6.1, with our DFT code for the band gap and the permittivities, our DFT code for the step to the valence-band top, and pydefect 0.10.1 for the correction", "known_error": "Seven anion vacancies' levels were 0.5 eV from measured ones on average. Any check of this hybrid's levels against measurement, here or in the notes, used r²SCAN's step from the supercell's highest filled level to the valence-band top. None was repeated with the hybrid's own step, which is used here. That step is calculated in our DFT code, and is taken to be the same in VASP. At its one k-point the perfect supercell has relaxed to a structure that differs by 0.08 Å (root mean square) from the crystal's own cell. The band edges are that cell's, and the supercell's may differ, so the levels' places in the gap are less sure."}, "caution": "Some of these results are doubtful; see the notes after them.", "structure": {"cell": {"a": 11.241, "b": 5.733, "c": 5.728}, "sites": [["Ge", "2a", 0, 0.2075, 0], ["Ge", "2a", 0, 0.7789, 0.5245], ["Ge", "4b", 0.2488, 0.7232, 0.0049], ["Se", "2a", 0, 0.2253, 0.4562], ["Se", "4b", 0.2499, 0.2704, 0.9542], ["S", "2a", 0, 0.7882, 0.9498]], "relaxed_in": "r²SCAN", "starting_structure": "a calculated one from the Alexandria database"}, "values": {"host_band_gap_eV": 1.17, "stable_charges": [2, 0], "further_charges_may_be_stable": true, "transition_levels": [{"charges": "+2/0", "above_valence_band_eV": 0.37, "below_conduction_band_eV": 0.8}]}, "ground_state": {"method": "r²SCAN", "program": "our DFT code", "energy_above_hull_meV_per_atom": 94, "magnetic_order": "none"}, "notes_on_the_results": {"notes": ["By its imaginary polar vibration the perfect crystal would distort at 0 K, and these numbers are for the undistorted form.", "Charges from +2 to 0 were calculated, in a supercell of 64 atoms whose images lie 11.5 Å apart. There, at one mean-value k-point, away from Γ, VASP relaxed eight defect structures with PBEsol, and then, with r²SCAN, the best at each charge that the defect held. A relaxation stops, often at its first step in the second functional, once it is predicted to gain under 4 meV more in the first or 8 meV in the second, and that gain is counted. One that runs out of steps may have up to 50 meV left. The size correction (after Kumagai and Oba) uses a static permittivity taken as 32 to 196 by axis. In our DFT code's perturbation theory with r²SCAN a polar vibration is imaginary, at 80i cm⁻¹, so the crystal has no static permittivity of its own, and that vibration is taken as real and very soft. Of two sites it is on the one that is lowest at a charge of +2, by 0.12 eV in PBEsol. Its other charges were started only there, and on another site its levels may differ.", "VASP then ran HSE06 on three of the defect's structures and on the perfect cell, with the atoms held. Those are the states that were stable in r²SCAN or might become so, and the hybrid hasn't tested any other charge. The valence-band top is the perfect cell's highest level, moved by HSE06's own step from its k-point to the true top, and the gap of 1.2 eV is HSE06's by our DFT code. The step from the perfect cell's highest filled level to the valence-band top is 0.16 eV, by two HSE06 runs in our DFT code on r²SCAN's structures: the perfect supercell at its one k-point, and the crystal's own cell on a k-mesh. Having only one k-point shifts that level, usually downwards through the exact exchange, and counting the step from it cancels that error.", "As the Fermi level rises through the gap, the defect's charge goes from +2 to 0. (+2/0) lies 0.37 eV above the valence-band top and 0.80 eV below the conduction-band bottom. It takes more than one electron at once, but there the charge +1 lies 0.07 eV higher, so near that a negative U isn't shown. No negative state was found to be stable in the gap.", "Counting from the valence-band top, the study from r²SCAN's energies, in the same gap, has (+2/0) at 0.33 eV.", "At a charge of +2, its 4 nearest Ge (at first 2.57 to 2.85 Å away) move by up to 0.5 Å outwards. At a charge of 0, its 4 nearest Ge (at first 2.57 to 2.85 Å away) move by up to 0.3 Å outwards and 0.6 Å inwards.", "No run was made at a negative charge, since the search stops where PBEsol shows no level of the defect's own for more electrons, so such a state isn't ruled out.", "The remaining notes are on the crystal's structure and ground state.", "At its size, the gap in r²SCAN is typically 20 to 40% too narrow, by our tests, and can be under half the real one."]}, "run_times": {"this_property": ["Our DFT code, r²SCAN single point, 2 runs (16 atoms): 21 s (24 k-points) and 39 s (100 k-points) on 4 vCPUs (AMD EPYC).", "Our DFT code, HSE06 single point with band energies (16 atoms, 75 k-points, bands at 5 k-points): 5.9 min on 16 vCPUs (AMD EPYC).", "Our DFT code, r²SCAN single point with band energies (16 atoms, 75 k-points, bands at 4 k-points): 19 s on 4 vCPUs (AMD EPYC).", "Our DFT code, r²SCAN DFPT Γ-point phonons, permittivity and Born charges with their ground state (16 atoms, 64 k-points, 512-point k-mesh for the density and further k-points of its own for the field's response): 12 min on 16 vCPUs (AMD EPYC).", "pydefect, finite-size charge corrections, 10 runs: 2 to 3 s each on 4 vCPUs (AMD EPYC), summing to 23 s.", "Our DFT code, HSE06 single point of the perfect supercell for the step to the valence-band top (64 atoms, 1 k-point): 33 s on 16 vCPUs (Intel Xeon).", "Our DFT code, HSE06 single point with band edges for the step to the valence-band top (16 atoms, 75 k-points): 71 s on 16 vCPUs (Intel Xeon).", "Its runs, timed or not, include those on the perfect crystal, and the semilocal search for the defect's structures."]}}